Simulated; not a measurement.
{"formula": "Nb2Se3S", "space_group": "P3m1", "property": "plasma frequency and Fermi velocity", "method": {"name": "r²SCAN+rVV10", "program": "The DFT code and BoltzTraP2 26.3.1", "known_error": "In our tests on 28 metals, its plasma frequencies missed the measured ones by 13% in the median and were mostly too high, most of all in the magnets Fe and FeSn, at 1.7 and 2.6 times the measured."}, "notes": ["BoltzTraP2 interpolated the bands from 182 irreducible k-points. The sums over the Fermi surface are at 300 K, without spin–orbit coupling. The plasma frequency is Drude's, unscreened. All electrons are taken to have one mean free path λ, which isn't calculated. Correlations that make electrons heavier are left out.", "These are the figures of the magnetic order that is given, and can change much with that order.", "The remaining notes are on the crystal's structure and ground state.", "r²SCAN+rVV10 can give a metal moments that are too large, or that the real one lacks, and can choose the wrong order."], "caution": "The crystal's structure or ground state is in some doubt; see the notes after the results.", "values": {"plasma_frequency_eV": 1.58, "rms_fermi_velocity_1e5_m_per_s": 2.22, "resistivity_times_mean_free_path_1e-16_ohm_m2": 53.8, "lowest_plasma_frequency_eV": 1.26, "highest_plasma_frequency_eV": 1.72, "resistivity_times_mean_free_path_along_best_axis_1e-16_ohm_m2": 46.1, "resistivity_times_mean_free_path_along_worst_axis_1e-16_ohm_m2": 81.0, "spin_polarisation_of_current_percent": 30}, "structure": {"cell": {"a": 3.442, "c": 12.649}, "sites": [["Nb", "1a", 0, 0, 0], ["Nb", "1a", 0, 0, 0.4854], ["Se", "1b", "1/3", "2/3", 0.1325], ["Se", "1b", "1/3", "2/3", 0.8673], ["Se", "1c", "2/3", "1/3", 0.6202], ["S", "1c", "2/3", "1/3", 0.3674]], "relaxed_in": "r²SCAN+rVV10", "starting_structure": "a calculated one from the Open Quantum Materials Database"}, "ground_state": {"method": "r²SCAN+rVV10", "program": "dft", "energy_above_hull_meV_per_atom": 8, "magnetic_order": "ferromagnetic", "kind_of_order_is_decided_in_this_method": false}, "notes_on_the_results": {"notes": ["The plasma frequency is 1.72 eV in the ab plane and 1.26 along c, with a root mean square of 1.58.", "The resistivity times λ is 46.1 × 10⁻¹⁶ Ω m² in the ab plane and 81.0 along c, with a harmonic mean of 53.8.", "The mean plasma frequency is 1.27 eV for the majority spin and 0.94 eV for the minority spin, which add in squares. In these sums the two spins have 0.07 and 0.35 states per eV and atom, with root-mean-square velocities of 4.53 and 1.43 × 10⁵ m/s. With one relaxation time, the current's spin polarisation is 30%, in favour of the majority spin.", "The remaining notes are on the crystal's structure and ground state.", "The magnetic order is undecided, since the lowest states are too close to rank with confidence."]}, "run_times": {"this_property": ["r²SCAN+rVV10 single point with band energies, 3 runs (6 atoms, 1,024 k-points, spin-polarised): from 17 s (bands at 182 k-points) to 21 s (bands at 320 k-points) on 16 vCPUs (AMD EPYC), summing to 59 s.", "BoltzTraP2, band interpolation and Boltzmann transport, 2 runs (6 atoms, 6 bands): 4 s (88 irreducible k-points) and 5 s (182 irreducible k-points) on 4 vCPUs.", "Together these used 16 vCPU-minutes."]}}